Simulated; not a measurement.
{"material": "amorphous Sb₃₇Se₆₃", "family": "infrared chalcogenide glasses", "design": {"base": "Sb", "second": "Se", "second_percent": 63, "third": null, "third_percent": 0, "fourth": null, "fourth_percent": 0}, "nominal_atomic_percent": {"Sb": 37.0, "Se": 63.0}, "method": "One cell of this glass. A learned potential (a NEP) made a melt of about 100 atoms at 1400 K. The DFT code then cooled it on r²SCAN+rVV10's own forces, from 1200 to 300 K at 14 K/ps under 0.3 GPa, at Γ, with large-core PAW datasets, a cutoff of 300 eV, a smearing of 0.15 eV, steps of 10 fs and a loose convergence of the electrons. It then relaxed the atoms and the volume at 0 K, with its usual datasets. One cell's values scatter about the glass's. The load was chosen to bring six trial glasses near their measured densities when a learned potential cooled them. So fast a quench leaves more disorder than a real glass has, and the composition may really crystallise or unmix. The DFT code calculated the cells in r²SCAN+rVV10 at Γ, without spin. A cell counts as relaxed if no force is over 0.15 eV/Å. A learned potential proposes how the ions follow a strain or a field, and directions in which it slides are pinned. That can leave one cell's modulus a fifth too high. The moduli are Voigt's averages, an upper bound. Neighbours are counted within 0.4 Å of the sum of their covalent radii but not across four-membered rings, and their means are over the atoms. The mean bond length averages each kind of bond's median. The formation energy is from the elements' crystals, in the same build and at the same cutoff but on their own k-meshes, with no correction. The electrons' responses are plain r²SCAN's. ε∞ and the Born charges are by perturbation theory, on a shifted 2×2×2 mesh. The spectrum is the DFT code's, of independent electrons on a 2×2×2 mesh, with the empty bands raised by HSE06's shift. Tauc's line is fitted where α is 100,000 to 400,000 per cm. The index is at 1550 nm, from that spectrum alone. The index leaves out the defects' absorption, below the Tauc gap or under 0.25 eV in r²SCAN. From that cut up to the foot of the range of Tauc's fit, or to 0.2 eV above the cut if that is higher, ε₂ is capped by a curve of Tauc's form, (1 − cut/E)², which is scaled to meet the spectrum there, so that ε₂ falls to zero with no step. That shape is a choice. The cut, and the share of ε₂ that the cap keeps, are the whole glass's. A nearly gapless cell's index can be a fifth from the others'. In plain r²SCAN this cell's gap is 1.11 eV at Γ, but 0.98 eV on the spectrum's mesh, so a gap at Γ overstates its band gap.", "check_against_measurements": "None of these values has been checked against measurements.", "atoms_in_the_cell": {"Sb": 38, "Se": 64}, "density_g_per_cm3": 5.047, "youngs_modulus_gpa": null, "mean_coordination": 2.471, "mean_bond_length_angstrom": 2.611, "formation_energy_ev_per_atom": -0.16, "static_dielectric_constant": 21.711, "refractive_index": 3.137, "tauc_gap_ev": 1.422, "bulk_modulus_gpa": null, "shear_modulus_gpa": null, "electronic_dielectric_constant": 9.914, "hse06_gap_between_levels_at_gamma_ev": 1.456, "failures": [], "structure_relaxed_by_dft": {"cubic_cell_side_angstrom": 14.714, "positions_angstrom": {"Sb": [[4.775, 2.772, 10.718], [11.491, 2.243, 7.298], [0.189, 8.917, 13.228], [8.076, 5.436, 12.623], [7.33, 8.222, 4.486], [6.277, 0.706, 1.344], [10.001, 7.235, 8.241], [6.289, 8.875, 12.31], [1.006, 9.368, 9.207], [8.212, 10.902, 0.713], [11.952, 8.808, 10.256], [13.633, 13.785, 5.85], [4.07, 7.629, 6.284], [2.543, 12.689, 13.58], [11.18, 8.848, 4.742], [12.791, 12.636, 9.261], [3.402, 2.577, 2.345], [0.319, 5.184, 10.753], [12.86, 5.393, 4.46], [2.472, 11.779, 5.657], [5.79, 0.32, 5.746], [11.461, 12.879, 1.768], [9.671, 13.426, 4.954], [0.577, 3.504, 13.927], [13.464, 5.665, 0.016], [8.509, 13.648, 11.923], [9.007, 11.178, 8.341], [14.093, 1.603, 2.513], [0.94, 0.132, 11.102], [5.283, 3.852, 6.773], [4.21, 13.596, 9.177], [9.075, 5.765, 1.814], [0.277, 10.563, 3.054], [12.058, 12.791, 13.027], [10.862, 4.21, 10.333], [5.613, 7.627, 0.893], [1.239, 4.821, 6.912], [10.387, 2.584, 0.785]], "Se": [[3.317, 4.587, 5.238], [10.517, 1.745, 9.612], [5.722, 12.829, 4.267], [10.212, 14.601, 13.602], [0.238, 6.658, 5.428], [10.822, 10.816, 0.19], [5.447, 11.608, 10.371], [0.702, 11.174, 14.574], [1.128, 7.48, 0.836], [6.5, 14.122, 8.071], [12.036, 11.54, 3.87], [11.286, 13.945, 7.476], [6.92, 5.894, 3.412], [11.407, 10.201, 7.949], [8.167, 8.447, 14.115], [8.697, 5.203, 9.142], [13.997, 2.978, 11.72], [14.277, 4.317, 2.544], [2.878, 10.505, 3.48], [8.953, 13.357, 2.372], [7.998, 8.808, 8.759], [5.684, 6.313, 12.132], [14.667, 2.913, 5.528], [4.311, 0.296, 11.396], [7.492, 4.361, 0.25], [12.157, 0.812, 3.968], [0.993, 0.07, 13.696], [7.177, 2.341, 9.881], [0.4, 13.113, 8.163], [10.333, 11.882, 11.258], [8.257, 0.916, 5.356], [12.803, 1.536, 0.29], [1.807, 12.358, 11.1], [12.535, 7.512, 2.964], [8.306, 11.375, 5.821], [13.735, 7.757, 8.71], [2.156, 5.057, 12.557], [13.599, 10.539, 11.33], [10.19, 3.767, 3.118], [4.428, 9.372, 14.037], [7.82, 2.837, 12.105], [3.659, 4.664, 0.815], [12.994, 14.562, 11.1], [9.759, 6.694, 5.72], [5.837, 6.248, 7.624], [4.586, 13.714, 2.387], [14.098, 1.442, 7.294], [3.06, 6.67, 1.959], [4.952, 9.994, 7.05], [12.453, 4.571, 8.294], [4.154, 1.518, 0.06], [2.033, 8.477, 11.466], [9.271, 9.055, 3.003], [2.537, 7.286, 8.368], [0.606, 13.18, 2.478], [3.563, 2.684, 8.409], [6.985, 12.271, 13.478], [11.017, 4.688, 14.151], [5.875, 2.522, 3.187], [4.305, 9.845, 9.353], [13.242, 6.567, 12.119], [1.478, 14.069, 4.488], [5.848, 9.488, 2.64], [0.071, 10.745, 5.668]]}}, "notes_on_the_results": {"why_null": "Values of youngs_modulus_gpa, bulk_modulus_gpa and shear_modulus_gpa that aren't known to be sound are left out."}, "run_times": ["melt and quench on a learned NEP in LAMMPS, and an anneal on PET-MAD-S 1.6, of which only 4 hot melts are used here, 6 runs (98 to 102 atoms): 1,188 to 1,775 s each on 4 vCPUs (AMD EPYC).", "r²SCAN+rVV10 dynamics in the DFT code, for one of a quench's four stages, 16 runs (98 to 102 atoms): 153 to 202 s each on one H100.", "r²SCAN+rVV10 relaxation, 4 runs (98 to 102 atoms): 79 to 129 s each on 8 vCPUs (AMD EPYC, Intel Xeon).", "r²SCAN optical spectrum and HSE06 levels in the DFT code, 4 runs (98 to 102 atoms): 116 to 170 s each on 16 vCPUs (AMD EPYC).", "r²SCAN+rVV10 elastic constants in the DFT code, with the ions' moves proposed by the learned potential PET-MAD-S 1.6, 4 runs (98 to 102 atoms): 195 to 270 s each on 16 vCPUs (AMD EPYC, Intel Xeon).", "r²SCAN response to a field in the DFT code, 4 runs (98 to 102 atoms): 21 to 28 s each on one H100.", "r²SCAN+rVV10 force constants in the DFT code, along moves proposed by the learned potential PET-MAD-S 1.6, 4 runs (98 to 102 atoms): 179 to 250 s each on 16 vCPUs (AMD EPYC, Intel Xeon)."]}